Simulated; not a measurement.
{"film": "amorphous Ga₂O₃", "defect": "an oxygen vacancy", "method": "Plane-wave PAW DFT in VASP 6.6.1, with the potentials In_d, Ga_d_GW, Zn, O and H, at 450 eV, in a periodic amorphous cell of about 72 metal atoms, made self-consistent at the one k-point (¼, ¼, ¼). Each run begins with a rough one in PBEsol, which in a charged cell gives a BRMIX warning, as it starts from neutral atoms. Every run is a single point at a structure that r²SCAN relaxed in our DFT code, in a cell that a learned potential had quenched. A defect's structure is a minimum from a search about one site. It needn't be the lowest there, nor its charge the stable one. The cell has one defect for about 100 O, and a uniform background cancels any charge. Its O are matched to the perfect film's by the least movement, which also names any vacant site, and a distance from the defect is from the nearest of that site and its H. The O K edge is the absorption of X-rays by one O's 1s electron, in the dipole approximation, as the mean of three polarisations. The cell is made self-consistent, without spin, with a whole 1s electron or half of one taken from that O and from the cell, in the meta-GGA r²SCAN or LAK. With that density held, the empty levels are found at four special k-points. A line's energy is its level, plus the cost in total energy of the whole hole in the same functional, plus one constant for each method, which puts crystalline ZnO's highest peak at 537.6 eV, the median of seven published spectra, which span 1.1 eV. Lines are Gaussians, 1 eV wide at half height, and there are no vibrations or excitations of a second electron. Everything is for 528 to 548 eV. The edge is where the cross-section first reaches 0.25 Mb, the mean energy is weighted by it, and a peak is a maximum that stands out by 3% of the highest. An initial-state shift is the depth of r²SCAN's 1s level with no hole, less the mean in the perfect cell. For that, the levels of the half of the atoms that lie furthest from the defect are aligned with the perfect cell's. The O is the hydroxyl's, or at a vacancy the one within 4 Å whose level the vacancy changes most, up or down. It's compared with the O at the same site of the perfect film. A film's spectrum would be the mean over all its O. The initial-state shifts aren't corrected for the charged defect's periodic images or background. In, Ga and Zn count as bonded to O within 2.65, 2.35 and 2.5 Å, and to H within 2.45, 2.2 and 2.25, and H to O within 1.3.", "film's_making": "The film is modelled by 8 cubic, periodic and stoichiometric cells of 180 atoms, with no surface and no hydrogen of their own. A learned potential cooled each from a melt, at 10 K/ps from 1,900 to 700 K, at no pressure. r²SCAN relaxed the cells to zero pressure, though a cube keeps a shear stress of about 1 GPa, and aged them: it put a vacancy (neutral, and +2) or a proton at each O, or a hydride beside each metal atom, relaxed, undid that and relaxed again, and kept any form that was over 0.04 eV lower with no O–O or metal–metal bond. A wider search can still find lower ones. A sputtered or ALD film isn't made so, and its structure may differ.", "known_errors": "At three sites in r²SCAN with a whole hole, a 3×3×3 mesh in place of the four k-points changed the cross-section by 1% on average, and moved the edge and peaks by at most 0.1 eV, though a faint peak can come or go. No larger cell was tried, and no second code has repeated a spectrum.", "lab_check": "Six measured peaks of crystalline β-Ga₂O₃, In₂O₃ and Mg(OH)₂ were compared with our nearest ones. On the scale that we had fixed beforehand, from the highest peaks of ZnO and MgO, r²SCAN's with a whole hole were 1.0 eV off on average, or 30% of the peaks' spacing, which misses our bar of 15%. That matched different peaks of MgO, so after seeing the spectra we set the scale here on ZnO alone. On it the miss is 0.5 eV (15%) with a whole hole in either functional, which is no fresh test. Half a hole does as well on the oxides, but gives no separate first peak in the hydroxide. The heights weren't checked, and we found no measured spectrum of a film like these or of a defect.", "series": "O K edges: oxygen vacancies in amorphous Ga₂O₃", "cell": {"name": "cell 5, site 112", "atoms_with_no_defect": "Ga72 O108", "side_Å": 12.87, "film's_density_g/cm³": 5.26}, "charge": "+2", "metals_about_the_vacant_site_in_the_perfect_film": "Ga4", "atoms_within_4_Å_of_the_defect_or_described_below,_by_their_numbers_in_this_cell,_xyz_in_Å": "the vacant site: 0.00 0.00 0.00; O 168: 0.35 -0.61 -1.28; O 141: -0.09 -1.23 1.54; Ga 4: 0.25 1.25 -1.65; Ga 56: -0.74 -1.94 -0.30; Ga 38: -1.20 1.57 1.21; Ga 11: 1.30 -0.10 1.97; O 93: -0.70 2.34 -0.41; O 79: -2.49 0.30 0.46; O 157: 0.46 1.55 2.10; O 142: 2.07 1.50 -1.56; O 146: 2.88 0.26 1.08; Ga 10: 1.64 -1.98 -1.75; O 148: 0.75 -3.08 -0.51; O 80: -2.24 0.37 -2.44; O 89: -1.65 -2.23 -1.95; O 77: -2.20 -2.48 0.80; Ga 62: 3.31 0.45 -0.73; Ga 19: -1.50 -2.06 2.45; Ga 29: -3.34 -0.23 -1.15; O 163: 3.27 -1.34 -1.23; O 164: -0.37 2.17 -3.11; Ga 27: -1.42 -1.07 -3.40; O 123: -2.33 1.69 2.62", "O": "atom 168", "is": "the most changed O within 4 Å", "neighbours_(and_how_many_O_each_metal_has)": "Ga at 1.90 Å (4 O), Ga at 1.94 Å (4 O), Ga at 1.98 Å (5 O)", "from_the_defect_Å": 1.47, "in_the_perfect_film": "Ga at 1.82 Å (4 O), Ga at 1.97 Å (6 O), Ga at 1.98 Å (5 O)", "moved_from_there_Å": 1.29, "initial-state_shift_in_r²SCAN_eV": 0.83, "of_which_the_change_from_the_perfect_film_eV": 1.14, "absorption_in_the_perfect_film": {"cross-section_in_Mb_at_every_0.5_eV_from_528_eV": {"r²SCAN, whole hole": "0.00 0.00 0.00 0.00 0.00 0.00 0.01 0.05 0.13 0.23 0.40 0.64 0.83 1.03 1.10 0.99 0.90 0.87 0.86 0.74 0.62 0.62 0.69 0.74 0.72 0.68 0.69 0.71 0.71 0.63 0.47 0.38 0.35 0.32 0.30 0.32 0.33 0.35 0.35 0.31 0.27", "r²SCAN, half a hole": "0.00 0.00 0.00 0.00 0.00 0.00 0.02 0.06 0.11 0.20 0.34 0.48 0.66 0.86 0.97 1.02 1.03 1.07 1.03 0.81 0.71 0.73 0.83 0.91 0.89 0.87 0.90 0.98 1.01 0.82 0.63 0.52 0.45 0.40 0.39 0.39 0.40 0.42 0.40 0.35 0.33", "LAK, whole hole": "0.00 0.00 0.00 0.00 0.00 0.00 0.01 0.06 0.14 0.24 0.40 0.62 0.80 1.00 1.08 0.97 0.89 0.87 0.82 0.68 0.57 0.58 0.65 0.72 0.70 0.65 0.65 0.66 0.68 0.63 0.49 0.39 0.35 0.32 0.31 0.32 0.32 0.34 0.34 0.31 0.27"}, "peaks_in_eV_(and_Mb)": {"r²SCAN, whole hole": "534.9 (1.11), 539.6 (0.75), 541.8 (0.71), 546.8 (0.36)", "r²SCAN, half a hole": "536.6 (1.08), 539.6 (0.91), 541.8 (1.03)", "LAK, whole hole": "534.9 (1.08), 539.6 (0.72), 542.0 (0.68), 546.8 (0.35)"}, "edge_eV": {"r²SCAN, whole hole": 532.56, "r²SCAN, half a hole": 532.7, "LAK, whole hole": 532.55}, "mean_energy_eV": {"r²SCAN, whole hole": 538.91, "r²SCAN, half a hole": 539.4, "LAK, whole hole": 538.92}}, "absorption_with_the_defect": {"cross-section_in_Mb_at_every_0.5_eV_from_528_eV": {"r²SCAN, whole hole": "0.00 0.00 0.00 0.00 0.00 0.00 0.00 0.00 0.02 0.14 0.58 1.21 1.53 1.37 1.00 0.73 0.67 0.71 0.70 0.57 0.51 0.51 0.53 0.55 0.54 0.49 0.47 0.52 0.56 0.60 0.64 0.61 0.56 0.48 0.40 0.33 0.28 0.27 0.30 0.34 0.37", "r²SCAN, half a hole": "0.00 0.00 0.00 0.00 0.00 0.00 0.00 0.01 0.04 0.17 0.44 0.81 1.16 1.42 1.34 1.06 0.98 0.96 0.79 0.65 0.61 0.64 0.70 0.68 0.58 0.52 0.56 0.60 0.65 0.75 0.81 0.81 0.72 0.60 0.48 0.37 0.32 0.33 0.36 0.39 0.43", "LAK, whole hole": "0.00 0.00 0.00 0.00 0.00 0.00 0.00 0.01 0.03 0.19 0.68 1.23 1.44 1.29 0.96 0.71 0.66 0.69 0.67 0.55 0.48 0.48 0.50 0.53 0.52 0.46 0.44 0.49 0.54 0.59 0.64 0.62 0.55 0.47 0.40 0.33 0.27 0.27 0.31 0.34 0.36"}, "peaks_in_eV_(and_Mb)": {"r²SCAN, whole hole": "534.0 (1.53), 536.7 (0.73), 543.0 (0.64)", "r²SCAN, half a hole": "534.6 (1.44), 539.1 (0.70), 543.2 (0.82)", "LAK, whole hole": "534.0 (1.44), 539.7 (0.53), 543.1 (0.64)"}, "edge_eV": {"r²SCAN, whole hole": 532.68, "r²SCAN, half a hole": 532.68, "LAK, whole hole": 532.59}, "mean_energy_eV": {"r²SCAN, whole hole": 538.76, "r²SCAN, half a hole": 539.11, "LAK, whole hole": 538.75}}, "change_from_the_perfect_film_eV": {"edge": {"r²SCAN, whole hole": 0.11, "r²SCAN, half a hole": -0.02, "LAK, whole hole": 0.04}, "mean energy": {"r²SCAN, whole hole": -0.14, "r²SCAN, half a hole": -0.29, "LAK, whole hole": -0.17}}, "run_times": ["r²SCAN ground state, with core levels and field gradients, in VASP, 2 runs (179 to 180 atoms): 764 to 892 s each on 16 vCPUs (AMD EPYC).", "r²SCAN single point with a core hole, and its absorption at that density, in VASP, 2 runs (179 to 180 atoms): 1,304 to 3,636 s each on 16 vCPUs (AMD EPYC, Intel Xeon).", "r²SCAN single point with half a core hole, and its absorption at that density, in VASP, 2 runs (179 to 180 atoms): 1,529 to 2,229 s each on 16 vCPUs (AMD EPYC, Intel Xeon).", "LAK single point with a core hole, and its absorption at that density, in VASP, 2 runs (179 to 180 atoms): 1,575 to 2,215 s each on 16 vCPUs (AMD EPYC, Intel Xeon).", "LAK ground state, with core levels and field gradients, in VASP, 2 runs (179 to 180 atoms): 745 to 895 s each on 16 vCPUs (AMD EPYC)."]}